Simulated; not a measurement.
{"formula": "KVHSe2O7", "space_group": "P2_1/m", "property": "band gap and magnetic moments under pressure", "method": {"name": "r²SCAN+U (U = 1 eV on V), from cells of slightly less and more volume with the shape and atoms relaxed, at 0 K", "program": "dft", "known_error": "In our tests of r²SCAN on nine mostly stiff crystals without moments, the gap's dE/d ln V was on average 1.0 eV from the measured one and its dE/dP 7 meV per GPa, though a soft crystal's error per GPa can be many times that, and those tests say nothing of a magnet's slopes."}, "notes": ["The remaining notes are on the crystal's structure and ground state.", "r²SCAN+U can choose the wrong magnetic order, or give one to a crystal that really has none.", "A U can give moments to a compound with one d electron that really has none, as it does the metal SrVO₃, and VO₂, whose ions really pair."], "values": {"gap_slope_with_pressure_meV_per_GPa": -154, "gap_slope_with_log_volume_eV": 4.32, "least_direct_gap_slope_with_log_volume_eV": 4.01, "log_moment_slope_with_log_volume": 0.13, "hydrostatic_bulk_modulus_GPa": 28.0}, "structure": {"cell": {"a": 4.08, "b": 10.468, "c": 7.846, "beta": 96.7}, "sites": [["K", "2e", 0.4018, 0.25, 0.9445], ["V", "2e", 0.5538, 0.25, 0.4425], ["H", "2a", 0, 0, 0], ["Se", "4f", 0.2058, 0.5109, 0.3098], ["O", "2e", 0.9527, 0.25, 0.4527], ["O", "4f", 0.114, 0.5739, 0.1082], ["O", "4f", 0.4274, 0.1205, 0.2606], ["O", "4f", 0.4879, 0.1169, 0.6193]], "relaxed_in": "r²SCAN+U (U = 1 eV on V)", "starting_structure": "a calculated one from the Materials Project"}, "ground_state": {"method": "r²SCAN+U", "program": "dft", "energy_above_hull_meV_per_atom": 0, "band_gap_eV": 2.13, "magnetic_order": "antiferromagnetic"}, "notes_on_the_results": {"notes": ["With 2% less and more volume (steps of 0.02 in ln V), and the shape and atoms relaxed, in the same magnetic order, the pressure changes by +0.61 and −0.51 GPa, which is a bulk modulus of 28.0 GPa. Each 1% of volume changes a by 0.83%, b by 0.01% and c by 0.23%, and the angles too.", "The r²SCAN+U gap changes by −90 meV when squeezed and by +83 meV when stretched, so dE/d ln V is 4.32 eV and dE/dP is −154.2 meV per GPa.", "The least direct gap changes by −84 meV when squeezed and by +77 meV when stretched, so its dE/d ln V is 4.01 eV and its dE/dP is −143.2 meV per GPa.", "The integral of the spin density's size, which is 0.11 μB per atom, changes by −0.28% when squeezed and by +0.23% when stretched, so d ln m/d ln V is 0.13."]}, "run_times": {"this_property": ["r²SCAN+U relaxation in a fixed cell, 9 runs (24 atoms, 120 k-points, spin-polarised): from 76 s (4 steps) to 2.1 min (6 steps) on 16 vCPUs (AMD EPYC), summing to 15 min.", "r²SCAN+U single point with band energies, 3 runs (24 atoms, 120 k-points, spin-polarised): from 42 s (bands at 36 k-points) to 62 s (bands at 50 k-points) on 16 vCPUs, summing to 2.5 min.", "Together these used 4.6 vCPU-hours."]}}